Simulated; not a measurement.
{"formula": "Cs2AgBiCl6", "space_group": "Fm-3m", "property": "relaxed structure and ground state", "method": {"name": "BEEF-vdW", "program": "VASP 6.6.1", "in_general": "The crystal is relaxed with density functional theory in VASP, a plane-wave PAW code, using BEEF-vdW, a nonlocal van der Waals functional that was trained on molecules, solids and surfaces, with spin. DFT starts from a learned potential's guess (PET-MAD or PET-OMat) where that lies near the starting structure, and from the starting structure too where the guess goes far. A few collinear magnetic orders are tried wherever a moment survives, and the relaxation keeps the starting symmetry unless such an order lowers it. All this is at 0 K, for perfectly ordered crystals, without zero-point energy, spin–orbit coupling or a Hubbard U. VASP gives the energies, forces and stresses, and our own optimiser moves the atoms and the cell, with the stress corrected for the finite cutoff.", "caveats": ["Spin–orbit coupling, which is left out, may narrow this gap. In our tests on 266 insulators with bismuth, pooled over methods from PBE and r²SCAN to hybrids and G₀W₀, it took 0.45 eV off the gap in the median, and up to 1.7."]}, "structure": {"cell": {"a": 11.103}, "sites": [["Cs", "8c", 0.25, 0.25, 0.25], ["Ag", "4a", 0, 0, 0], ["Bi", "4b", 0.5, 0.5, 0.5], ["Cl", "24e", 0.2525, 0, 0]], "relaxed_in": "BEEF-vdW", "starting_structure": "a measured one from the Crystallography Open Database", "before_relaxation": {"space_group": "Fm-3m", "cell": {"a": 10.793}, "sites": [["Cs", "8c", 0.25, 0.25, 0.25], ["Ag", "4a", 0, 0, 0], ["Bi", "4b", 0.5, 0.5, 0.5], ["Cl", "24e", 0.2522, 0, 0]]}}, "values": {"volume_Å3_per_atom": 34.22, "density_g_per_cm3": 3.86, "formation_energy_eV_per_atom": -1.524, "band_gap_eV": 2.12, "least_direct_gap_eV": 2.95, "magnetic_order": "none"}, "measured": ["Measured at an unlisted temperature: a = 10.793 Å (Gao et al., RSC Advances, 2024; COD 7249637). The relaxed volume is 8.9% larger. In the measured cell, the relaxed fractional coordinates put every atom within 0.01 Å of its measured place."], "notes_on_the_results": {"notes": ["Relaxed Cs₂AgBiCl₆: space group Fm-3m, 10 atoms in the primitive cell, 34.22 Å³ per atom, 3.86 g/cm³", "Neighbours: Cs has 12 Cl at 3.93 Å [CsCl₁₂ cuboctahedron]. Ag has 6 Cl at 2.80 Å [AgCl₆ octahedron]. Bi has 6 Cl at 2.75 Å [BiCl₆ octahedron]. Cl has 1 Bi at 2.75 Å, 1 Ag at 2.80 Å (Bi–Cl–Ag 180°) and 4 Cs at 3.93 Å.", "Formation energy: −1.524 eV per atom, from bcc Cs (space group Im-3m), fcc Ag (space group Fm-3m), rhombohedral Bi (space group R-3m) and Cl₂ molecules.", "Magnetism: no moments survive from a start with parallel spins.", "Band gap (BEEF-vdW): 2.12 eV, indirect, from X to L. The least direct gap is 2.95 eV, at a point near k = (0.75, 0.5, 0.25). Spin–orbit coupling, which is left out, may narrow this gap. In our tests on 266 insulators with bismuth, pooled over methods from PBE and r²SCAN to hybrids and G₀W₀, it took 0.45 eV off the gap in the median, and up to 1.7. Here k is in the reciprocal axes of the conventional cell."]}, "run_times": {"this_calculation": ["VASP, BEEF-vdW single point (10 atoms, 16 k-points, spin-polarised, light settings): 45 s on 16 vCPUs (AMD EPYC).", "The learned potential PET-OMat, finite-difference Hessian to precondition DFT's relaxation, 3 runs (10 atoms): 8 to 9 s each on 4 vCPUs (AMD EPYC), summing to 25 s.", "VASP, BEEF-vdW relaxation, 3 runs (10 atoms, 3 steps): from 1.9 min (16 k-points) to 2.9 min (4×4×4 k-mesh) on 16 vCPUs, summing to 6.7 min.", "VASP, BEEF-vdW single point with band energies (10 atoms, 3×3×3 k-mesh, bands at 49 k-points): 1.9 min on 16 vCPUs (Intel Xeon).", "Together these used 2.5 vCPU-hours."]}}